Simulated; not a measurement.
{"formula": "FeNi2Ir3", "space_group": "C2/m", "property": "plasma frequency and Fermi velocity", "method": {"name": "r²SCAN", "program": "The DFT code and BoltzTraP2 26.3.1", "known_error": "In our tests on 28 metals, its plasma frequencies missed the measured ones by 13% in the median and were mostly too high, most of all in the magnets Fe and FeSn, at 1.7 and 2.6 times the measured."}, "notes": ["The sums over the Fermi surface are at 300 K, without spin–orbit coupling. The plasma frequency is Drude's, unscreened. All electrons are taken to have one mean free path λ, which isn't calculated. Correlations that make electrons heavier are left out.", "These are the figures of the magnetic order that is given, and can change much with that order.", "The remaining notes are on the crystal's structure and ground state.", "r²SCAN puts the magnetic metals Cr, Fe and Co too low in energy beside many of their compounds, so one that has been made can seem unstable, most of all where that element is among its competing phases.", "r²SCAN can give a metal moments that are too large, or that the real one lacks, and can choose the wrong order."], "caution": "Some of these results are doubtful; see the notes after them.", "values": {"plasma_frequency_eV": 5.04, "rms_fermi_velocity_1e5_m_per_s": 3.79, "resistivity_times_mean_free_path_1e-16_ohm_m2": 8.55, "lowest_plasma_frequency_eV": 3.33, "highest_plasma_frequency_eV": 6.3, "resistivity_times_mean_free_path_along_best_axis_1e-16_ohm_m2": 5.84, "resistivity_times_mean_free_path_along_worst_axis_1e-16_ohm_m2": 14.2}, "structure": {"cell": {"a": 11.356, "b": 2.67, "c": 5.188, "beta": 100.8}, "sites": [["Fe", "2a", 0, 0, 0], ["Ni", "4i", 0.3348, 0, 0.6662], ["Ir", "2c", 0, 0, 0.5], ["Ir", "4i", 0.3319, 0, 0.1664]], "relaxed_in": "r²SCAN", "starting_structure": "a calculated one from the Alexandria database"}, "ground_state": {"method": "r²SCAN", "program": "dft", "energy_above_hull_meV_per_atom": 39, "magnetic_order": "antiferromagnetic"}, "notes_on_the_results": {"notes": ["The plasma frequency is 6.30 eV along b, 5.05 at 22° from [101] and 3.33 at 20° from [10−1], with a root mean square of 5.04. On their own k-mesh, these sums have 0.87 states per eV and atom at the Fermi level.", "The resistivity times λ is 5.84 × 10⁻¹⁶ Ω m² along b, 9.13 at 23° from [101] and 14.2 at 19° from [10−1], with a harmonic mean of 8.55.", "A check of the slopes at some points suggests that the interpolation makes the plasma frequency about 3% too low."]}, "run_times": {"this_property": ["r²SCAN single point with band energies, 75 runs (12 atoms, 540 k-points, spin-polarised): from 35 s (bands at 148 k-points) to 70 s (bands at 320 k-points) on 16 vCPUs (AMD EPYC), summing to 58 min.", "BoltzTraP2, band interpolation and Boltzmann transport, 4 runs (12 atoms, 30 bands): from 6 s (148 irreducible k-points) to 34 s (2,561 irreducible k-points) on 4 vCPUs (AMD EPYC), summing to 63 s.", "BoltzTraP2, band interpolation and Boltzmann transport, 2 runs (12 atoms, 30 bands): 2.5 min (7,280 irreducible k-points) and 25 min (16,512 irreducible k-points) on 32 vCPUs (Intel Xeon).", "Together these used 30 vCPU-hours."]}}